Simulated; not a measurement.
{"material": "amorphous SiO₂/largely crystalline HfO₂ with an oxide layer of 75% Sn and 25% Tc", "family": "dipole layers between amorphous silica and largely crystalline hafnia", "design": {"dopant": "Tc", "codopant": "Sn", "share": 75}, "added_cations_1e14_per_cm2": {"Sn": 5.44, "Tc": 1.81}, "method": "Learned potentials made this structure. NEP89 quenched the two films, and PET-MAD relaxed them, and then, with every mass set to 25 u, melted the middle of the stack at 5000 K, held it at 3200 K for 4.5 ps, cooled it to 1400 K in 9 ps and then to 100 K, and relaxed it. r²SCAN at 500 eV (PAW, Γ point, dipole correction) then relaxed it for up to 12 steps, towards 0.12 eV/Å. Atoms tagged 0 stayed where the potentials put them, and those tagged 2 moved as one body. The undoped stacks' and crystalline oxides' values were calculated beforehand in the DFT code, with the same PAW files. A threshold shift is the vacuum step of a blank, which is the same stack with a layer of HfO₂, less this stack's. In trials with Tc alone, no chain of bonds joined the silica to the hafnia in 8 of 11 cells. The shift of such a cell is that of two separate faces with the oxide between them, and not of a bonded gate stack.", "check_against_measurements": "This method missed its check: for six elements, differences between mean shifts were 0.32 V off, where 0.25 was allowed and predicting no change gives 0.44. That supports a large change's direction, and not its size. The other quantities are unchecked. No measured shift was compared for Sn. No measured shift was compared for Tc.", "limits": "There is no silicon channel, gate metal or fixed charge, and the layer was put at the interface by hand. The potentials have no explicit long-range electrostatics. PET-MAD's energies favour large dipoles more than r²SCAN's do, so it probably exaggerates differences between layers. The slab's free faces can set its gap. The melt's height is fixed by an assumed volume for each oxide, which the added thickness mostly repeats.", "note": "This is one small glass. Its step scatters from glass to glass by 0.6 to 1.2 V, depending on the layer, so only the mean of many is a prediction. A state's shares are as the DFT code divides it among the atoms, and another division would give other shares.", "zero_of_the_shifts": "The blank only adds HfO₂ to HfO₂, which should shift nothing, yet its vacuum step lies 0.26 ± 0.05 V from that of the stack with no layer, for an unknown cause. So the zero of these shifts is unsure by about that much, and those from the blank were mostly more negative than the measured ones.", "threshold_shift_of_all_cells_V": {"mean": 0.016, "standard_error": 0.079, "cells": 110, "mean_from_the_stack_with_no_layer": 0.303}, "left_out_of_the_mean_because": "the gap was under 0.2 eV", "r2SCAN": {"vacuum_step_hafnia_less_silica_eV": -1.001, "slab_gap_eV": 0.003, "highest_filled_state_shares": {"Si": 0.02, "O": 0.98, "Hf": 0.0, "Sn": 0.0, "Tc": 0.0}, "lowest_empty_state_shares": {"Si": 0.0, "O": 0.45, "Hf": 0.02, "Sn": 0.16, "Tc": 0.37}, "threshold_shift_V": -0.864, "largest_force_left_eV_per_angstrom": 0.109, "dopants": {"Sn": {"effective_coordination_number": 4.59, "oxygen_bond_angstrom": 2.04, "share_of_its_oxygens_on_Si": 0.26, "share_of_its_oxygens_on_Hf": 0.61}, "Tc": {"effective_coordination_number": 4.0, "oxygen_bond_angstrom": 1.768, "share_of_its_oxygens_on_Si": 0.11, "share_of_its_oxygens_on_Hf": 0.33}}, "Si_O_Si_bridges": 44, "oxygens_on_one_Si": 8, "O_O_bonds": 1}, "structure_from_the_learned_potentials": {"cell_angstrom": [10.5, 10.5, 30.0], "elements": "Si O O O O Si O Si O O O O O O O O Si O O O O Si Si O Si Si Si Si O O O O O O O O O Si O O O Si Si O O O Si O Si Si Si Si O O Si O O O O O O O Si Si O O Si Si O Si O O O O O O O Hf O O O O O O Hf Hf Hf Hf Hf Hf Hf O O Hf Hf Hf Hf Hf Hf Hf Hf Hf Hf O O O O O Hf O O O Hf O O Hf O O O O O O O O O O O O O Hf O O Hf O O O O O Hf O O O O O Sn O O O Tc O O O O Sn O O O O Tc O O O Sn O O Sn O Sn Sn O O", "tags": "000001100110010111111111100010001000000110111110011101001001010011111110221112121112121112222121111112212212211121221112221222122211222211122112111111111111111111111111111", "positions_angstrom": [[9.438, 1.567, 7.358], [3.667, 6.087, 7.518], [10.252, 8.343, 5.738], [7.912, 2.169, 7.511], [0.241, 3.894, 8.64], [9.91, 7.807, 12.671], [4.156, 1.372, 14.975], [0.986, 3.529, 7.266], [6.335, 0.138, 7.273], [6.955, 5.584, 11.527], [4.261, 9.81, 13.191], [3.45, 8.221, 9.041], [4.907, 9.695, 5.381], [1.38, 2.14, 10.76], [9.073, 8.654, 8.237], [9.34, 4.805, 12.703], [0.41, 5.109, 12.367], [6.678, 1.09, 9.942], [0.583, 5.234, 10.77], [5.863, 1.272, 13.053], [6.039, 7.426, 17.107], [6.271, 6.861, 10.769], [7.359, 1.782, 13.296], [0.601, 6.647, 12.936], [9.993, 4.868, 9.637], [6.342, 1.71, 7.628], [2.511, 9.424, 8.451], [1.383, 8.343, 5.941], [10.416, 9.29, 13.096], [2.467, 2.821, 7.388], [5.47, 8.047, 7.321], [5.261, 2.635, 6.812], [7.43, 3.142, 12.45], [9.355, 0.16, 6.578], [1.267, 4.969, 6.592], [10.402, 2.577, 6.502], [9.43, 6.233, 8.978], [3.481, 10.419, 5.793], [10.253, 1.352, 8.752], [1.796, 10.318, 9.566], [5.262, 6.444, 9.559], [2.72, 5.62, 6.271], [8.342, 1.004, 15.995], [8.728, 4.075, 10.294], [5.849, 1.905, 9.228], [5.487, 7.756, 11.882], [1.682, 2.315, 12.358], [7.583, 8.795, 5.993], [6.082, 9.27, 6.458], [4.332, 0.931, 13.458], [4.923, 8.328, 13.284], [8.936, 7.676, 9.556], [2.229, 6.995, 5.508], [0.585, 1.386, 13.14], [9.071, 9.065, 6.649], [2.196, 9.582, 5.222], [10.114, 0.22, 10.995], [1.453, 8.596, 7.547], [3.56, 4.339, 5.605], [7.379, 7.737, 9.985], [3.37, 10.364, 7.433], [9.667, 7.853, 11.032], [4.518, 7.212, 8.33], [3.714, 2.834, 6.292], [8.478, 0.661, 12.941], [8.632, 7.481, 13.621], [10.018, 0.276, 12.603], [8.075, 4.418, 11.742], [1.408, 3.883, 12.823], [0.656, 0.899, 9.984], [3.192, 1.767, 12.624], [3.457, 1.497, 5.362], [0.303, 9.838, 22.751], [3.808, 2.064, 22.959], [0.51, 3.921, 19.024], [7.455, 6.583, 19.26], [5.641, 8.718, 21.154], [7.306, 0.592, 24.34], [7.242, 1.474, 19.508], [7.302, 9.838, 22.753], [1.894, 0.781, 20.895], [5.672, 3.48, 20.999], [2.018, 3.531, 21.172], [5.554, 6.998, 24.771], [7.485, 5.018, 20.681], [3.806, 0.59, 24.338], [9.074, 2.259, 19.456], [7.283, 10.244, 20.675], [2.042, 7.454, 19.186], [2.054, 8.429, 23.235], [9.055, 3.182, 23.255], [9.053, 4.556, 24.724], [2.056, 1.742, 24.775], [1.13, 4.509, 17.08], [5.555, 8.428, 23.235], [0.223, 10.05, 20.553], [1.998, 2.373, 19.54], [5.316, 2.113, 19.398], [5.644, 7.55, 19.494], [3.946, 4.846, 20.697], [3.556, 10.033, 20.627], [7.304, 5.848, 24.35], [3.804, 5.849, 24.349], [4.549, 5.952, 18.575], [9.054, 6.997, 24.77], [5.553, 9.803, 24.702], [8.938, 8.768, 20.91], [2.052, 4.556, 24.724], [5.556, 3.18, 23.256], [4.355, 5.337, 15.662], [6.83, 9.2, 18.922], [5.291, 0.659, 20.775], [0.304, 5.848, 24.348], [9.839, 4.448, 16.344], [3.803, 4.588, 22.77], [0.306, 0.592, 24.338], [9.154, 0.808, 20.928], [7.126, 5.576, 15.868], [1.956, 8.68, 21.122], [0.304, 4.59, 22.769], [5.554, 4.557, 24.724], [7.305, 4.59, 22.769], [3.753, 3.475, 19.263], [0.305, 2.067, 22.96], [9.058, 9.801, 24.703], [2.053, 6.998, 24.769], [3.841, 8.529, 19.234], [3.805, 7.312, 22.954], [0.304, 7.311, 22.952], [9.055, 8.427, 23.236], [9.05, 5.977, 21.277], [9.168, 3.468, 21.095], [2.057, 3.181, 23.255], [9.056, 1.74, 24.777], [7.304, 7.311, 22.952], [7.307, 2.066, 22.961], [0.342, 1.293, 18.86], [3.467, 0.96, 18.979], [0.256, 5.142, 20.734], [5.558, 1.741, 24.778], [2.056, 9.803, 24.704], [2.246, 6.002, 20.608], [5.586, 6.038, 20.9], [3.8, 9.837, 22.75], [8.021, 4.024, 16.898], [9.015, 7.679, 16.826], [3.383, 7.724, 16.285], [9.384, 9.826, 18.614], [2.421, 7.167, 15.029], [7.715, 2.078, 14.892], [7.43, 10.162, 16.083], [8.167, 4.076, 18.931], [1.902, 6.152, 17.725], [5.679, 9.772, 17.029], [1.113, 8.201, 15.129], [3.543, 7.394, 13.605], [1.833, 5.533, 15.22], [2.114, 10.441, 16.422], [5.399, 5.665, 16.913], [9.852, 0.483, 15.754], [2.197, 2.801, 17.23], [8.454, 2.049, 17.275], [0.384, 10.339, 17.318], [5.373, 1.478, 17.429], [0.041, 6.863, 19.435], [3.452, 1.306, 16.783], [6.037, 4.037, 17.494], [8.89, 7.89, 18.855], [7.695, 7.55, 15.379], [1.248, 9.264, 18.813], [5.983, 8.174, 14.494]]}, "structure_after_r2SCAN": {"cell_angstrom": [10.5, 10.5, 30.0], "elements": "Si O O O O Si O Si O O O O O O O O Si O O O O Si Si O Si Si Si Si O O O O O O O O O Si O O O Si Si O O O Si O Si Si Si Si O O Si O O O O O O O Si Si O O Si Si O Si O O O O O O O Hf O O O O O O Hf Hf Hf Hf Hf Hf Hf O O Hf Hf Hf Hf Hf Hf Hf Hf Hf Hf O O O O O Hf O O O Hf O O Hf O O O O O O O O O O O O O Hf O O Hf O O O O O Hf O O O O O Sn O O O Tc O O O O Sn O O O O Tc O O O Sn O O Sn O Sn Sn O O", "tags": "000001100110010111111111100010001000000110111110011101001001010011111110221112121112121112222121111112212212211121221112221222122211222211122112111111111111111111111111111", "positions_angstrom": [[9.438, 1.567, 7.358], [3.667, 6.087, 7.518], [10.252, 8.343, 5.738], [7.912, 2.169, 7.511], [0.241, 3.894, 8.64], [9.797, 7.8, 12.657], [4.185, 1.34, 14.854], [0.986, 3.529, 7.266], [6.335, 0.138, 7.273], [6.935, 5.612, 11.496], [4.13, 9.812, 13.039], [3.45, 8.221, 9.041], [4.907, 9.695, 5.381], [1.303, 2.161, 10.742], [9.073, 8.654, 8.237], [9.276, 4.782, 12.674], [0.343, 5.109, 12.371], [6.789, 1.182, 9.939], [0.548, 5.235, 10.781], [5.78, 1.229, 12.856], [5.893, 7.426, 16.903], [6.241, 6.866, 10.724], [7.256, 1.766, 13.144], [0.507, 6.657, 12.941], [9.982, 4.865, 9.629], [6.342, 1.71, 7.628], [2.511, 9.424, 8.451], [1.383, 8.343, 5.941], [10.276, 9.282, 13.103], [2.467, 2.821, 7.388], [5.47, 8.047, 7.321], [5.261, 2.635, 6.812], [7.322, 3.152, 12.345], [9.355, 0.16, 6.578], [1.267, 4.969, 6.592], [10.402, 2.577, 6.502], [9.43, 6.233, 8.978], [3.481, 10.419, 5.793], [10.253, 1.352, 8.752], [1.814, 10.331, 9.563], [5.266, 6.399, 9.513], [2.72, 5.62, 6.271], [8.234, 1.006, 15.841], [8.704, 4.075, 10.26], [5.882, 1.91, 9.244], [5.391, 7.764, 11.774], [1.598, 2.324, 12.337], [7.583, 8.795, 5.993], [6.082, 9.27, 6.458], [4.267, 0.917, 13.326], [4.782, 8.333, 13.154], [8.91, 7.67, 9.541], [2.229, 6.995, 5.508], [0.507, 1.379, 13.104], [9.071, 9.065, 6.649], [2.196, 9.582, 5.222], [10.131, 0.154, 10.966], [1.453, 8.596, 7.547], [3.56, 4.339, 5.605], [7.348, 7.748, 9.949], [3.37, 10.364, 7.433], [9.619, 7.842, 11.019], [4.518, 7.212, 8.33], [3.714, 2.834, 6.292], [8.398, 0.676, 12.783], [8.495, 7.435, 13.547], [9.948, 0.265, 12.562], [8.023, 4.421, 11.691], [1.331, 3.88, 12.827], [0.65, 0.884, 9.975], [3.109, 1.786, 12.566], [3.457, 1.497, 5.362], [0.254, 9.898, 22.549], [3.758, 2.124, 22.758], [0.441, 3.898, 18.833], [7.365, 6.619, 19.065], [5.582, 8.797, 20.961], [7.257, 0.651, 24.138], [7.21, 1.563, 19.355], [7.253, 9.897, 22.551], [1.838, 0.817, 20.69], [5.636, 3.548, 20.782], [1.951, 3.577, 20.969], [5.505, 7.058, 24.569], [7.427, 5.061, 20.501], [3.756, 0.65, 24.137], [9.066, 2.295, 19.275], [7.234, 10.322, 20.485], [2.035, 7.454, 18.969], [2.005, 8.489, 23.034], [9.006, 3.242, 23.054], [9.004, 4.616, 24.523], [2.006, 1.801, 24.573], [1.032, 4.474, 16.89], [5.505, 8.488, 23.034], [0.192, 10.052, 20.334], [1.94, 2.4, 19.35], [5.284, 2.189, 19.183], [5.572, 7.581, 19.362], [3.897, 4.898, 20.487], [3.512, 10.087, 20.43], [7.254, 5.908, 24.148], [3.754, 5.908, 24.148], [4.388, 6.011, 18.508], [9.004, 7.057, 24.569], [5.504, 9.862, 24.501], [8.869, 8.805, 20.702], [2.003, 4.616, 24.522], [5.506, 3.24, 23.054], [4.165, 5.162, 15.674], [6.732, 9.266, 18.729], [5.234, 0.735, 20.56], [0.255, 5.907, 24.147], [9.726, 4.439, 16.164], [3.753, 4.648, 22.568], [0.256, 0.651, 24.137], [9.137, 0.834, 20.711], [6.948, 5.51, 15.73], [1.911, 8.726, 20.906], [0.254, 4.649, 22.567], [5.505, 4.616, 24.522], [7.256, 4.65, 22.568], [3.682, 3.491, 19.084], [0.255, 2.126, 22.758], [9.008, 9.861, 24.502], [2.004, 7.057, 24.567], [3.805, 8.6, 19.033], [3.755, 7.372, 22.752], [0.254, 7.371, 22.75], [9.005, 8.487, 23.034], [9.002, 6.018, 21.061], [9.126, 3.501, 20.913], [2.007, 3.24, 23.054], [9.006, 1.8, 24.576], [7.255, 7.371, 22.751], [7.257, 2.126, 22.759], [0.299, 1.286, 18.628], [3.408, 0.986, 18.761], [0.207, 5.172, 20.536], [5.508, 1.8, 24.576], [2.006, 9.863, 24.502], [2.199, 6.051, 20.425], [5.537, 6.1, 20.772], [3.75, 9.896, 22.549], [7.926, 4.042, 16.784], [8.872, 7.605, 16.68], [3.264, 7.662, 16.145], [9.331, 9.802, 18.397], [2.257, 7.202, 14.888], [7.573, 2.049, 14.74], [7.346, 10.139, 15.925], [8.214, 4.151, 18.763], [1.808, 6.087, 17.569], [5.645, 9.789, 16.95], [0.95, 8.227, 15.098], [3.388, 7.415, 13.46], [1.72, 5.553, 15.071], [2.028, 10.476, 16.167], [5.257, 5.622, 16.824], [9.745, 0.498, 15.583], [2.151, 2.806, 17.023], [8.354, 2.062, 17.109], [0.323, 10.326, 17.104], [5.355, 1.416, 17.244], [0.022, 6.908, 19.252], [3.389, 1.282, 16.623], [5.967, 4.07, 17.57], [8.851, 7.877, 18.7], [7.51, 7.508, 15.282], [1.23, 9.272, 18.58], [5.842, 8.186, 14.356]]}, "run_times": ["melt and quench of 2 cells with the learned potential PET-MAD, 64 runs (171 atoms): 4,347 to 7,940 s each on 4 vCPUs (AMD EPYC).", "r²SCAN relaxation, 126 runs (171 atoms): 133 to 1,594 s each on 16 vCPUs (AMD EPYC, Intel Xeon).", "HSE06 single point, 4 runs (171 atoms): 742 to 1,314 s each on 16 vCPUs (AMD EPYC)."]}